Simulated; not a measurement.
{"formula": "Ba2RhIn", "space_group": "Amm2", "property": "Bader charges", "method": {"name": "r²SCAN, with Bader's analysis of the density", "program": "our DFT code", "known_error": "In our tests on over 100 crystals, our DFT code's and VASP's mean charges of an element differed by 0.01 e in the median, and by about 0.3 e at most, in perchlorates, where our DFT code's match a calculation with all the electrons."}, "notes": ["Sites are numbered by element in the order of the structure's list, and are given only where an element's atoms differ by 0.05 e or more.", "A Bader charge is not an oxidation state: in a salt it's usually smaller, and in an alloy it also counts how the atoms share the space.", "Our own script averages the atoms' charges, and gives any maximum of the density on a bond between two like atoms of a non-metal or metalloid to those atoms.", "Electrons between the atoms, as in an electride, count as an atom's unless the density has a maximum there."], "caution": "The crystal's structure or ground state is in some doubt; see the notes after the results.", "values": {"mean_charges_e": {"Ba": 1.09, "Rh": -1.45, "In": -0.74}, "charges_of_unlike_sites_e": {"Ba1": 1.07, "Ba2": 1.12}, "mean_basin_volumes_Å3": {"Ba": 34.1, "Rh": 39.0, "In": 37.9}}, "structure": {"cell": {"a": 4.791, "b": 4.79, "c": 12.646}, "sites": [["Ba", "2a", 0, 0, 0], ["Ba", "2b", 0.5, 0, 0.2717], ["Rh", "2a", 0, 0, 0.6682], ["In", "2b", 0.5, 0, 0.5728]], "relaxed_in": "r²SCAN", "starting_structure": "a calculated one from the Alexandria database"}, "ground_state": {"method": "r²SCAN", "program": "our DFT code", "energy_above_hull_meV_per_atom": 60, "magnetic_order": "none"}, "notes_on_the_results": {"notes": ["The remaining notes are on the crystal's structure and ground state.", "Another structure of this formula, one from Alexandria in space group Cm, lies 38 meV per atom below the crystal."]}, "run_times": {"this_property": ["Our DFT code, r²SCAN single point with Bader charges (4 atoms, 1,512 k-points): 77 s on 4 vCPUs (Intel Xeon)."]}}